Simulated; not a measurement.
{"formula": "LaSc7", "space_group": "Fm-3m", "property": "magnetic moments under pressure", "method": {"name": "r²SCAN, from cells of slightly less and more volume with the shape and atoms relaxed, at 0 K", "program": "dft", "known_error": "In our tests of r²SCAN on three strongly magnetic metals, the net moment's fall with pressure was within 12% of the measured one in two of them, but three times too small in YFe₂, and in 29 crystals whose d ln m/d ln V was 1 or more, another meta-GGA found no magnetic order in half, and typically differed by a factor of two in the rest."}, "caution": "The crystal's structure or ground state is in some doubt; see the notes after the results.", "values": {"log_moment_slope_with_log_volume": 0.79, "hydrostatic_bulk_modulus_GPa": 47.2}, "structure": {"cell": {"a": 9.43}, "sites": [["La", "4a", 0, 0, 0], ["Sc", "4b", 0.5, 0.5, 0.5], ["Sc", "24d", 0, 0.25, 0.25]], "relaxed_in": "r²SCAN", "starting_structure": "a calculated one from the Alexandria database"}, "ground_state": {"method": "r²SCAN", "program": "dft", "energy_above_hull_meV_per_atom": 101, "magnetic_order": "antiferromagnetic"}, "notes_on_the_results": {"notes": ["With 2% less and more volume (steps of 0.02 in ln V), and the shape and atoms relaxed, in the same magnetic order, the pressure changes by +0.98 and −0.91 GPa, which is a bulk modulus of 47.2 GPa.", "The integral of the spin density's size, which is 0.39 μB per atom, changes by −1.57% when squeezed and by +1.59% when stretched, so d ln m/d ln V is 0.79.", "The remaining notes are on the crystal's structure and ground state.", "DFT often gives a metal weak moments that the real one lacks, so this one's may not be real.", "In its magnetic order, a distortion strains the crystal by up to 1.3%, which is averaged out in the structure that is given."]}, "run_times": {"this_property": ["r²SCAN relaxation in a fixed cell, 5 runs (16 atoms, 216 k-points, spin-polarised, 1 step): 46 to 97 s each on 16 vCPUs (Intel Xeon), summing to 6.5 min."]}}